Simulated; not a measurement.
{"property": "capture of carriers at a defect's level", "host": "α-Al₂O₃", "formula": "Al2O3", "space_group": "R-3c", "defect": "an interstitial Ni", "symbol": "Ni_i", "level": "(0/-1)", "series": ["Capture at the levels of Ni_i in α-Al₂O₃", "Capture at the (0/-1) level of Ni_i in α-Al₂O₃, alone and with a neighbouring defect", "Capture at the (0/-1) level of interstitials in α-Al₂O₃", "Capture at the (0/-1) level of interstitial Ni, in several hosts"], "method": "Every value is calculated by DFT, and not measured, in our plane-wave PAW DFT code. Each is under its method's name: the screened hybrid HSE06; DD-r²SCAN, which is r²SCAN with a share of 1/ε∞ = 0.322 of unscreened exact exchange; the middle-range hybrid HISS; or plain r²SCAN, whose gap is too narrow. The cell has 190 sites, on r²SCAN's lattice, with one mean-value k-point and smooth cutoffs centred on 510 eV (HSE06 and HISS) and 540 eV (DD-r²SCAN and r²SCAN). Each charge's start came from a search of many sites, shapes and spins in r²SCAN and HSE06. HSE06 relaxed those starts. To find two states that a downhill path joins, one charge's structure is then given the other charge and relaxed. Each method relaxed both states at those spins, and followed each along the line through the minima, with closed shells kept unpolarised. Lower electronic states were searched for at both minima's structures, and not at the other points. The points take a looser SCF tolerance than the default, which moved a test's energy by under 0.2 meV. Where the carrier leaves its orbital on the defect, the difference of the two curves is extended as a straight line. Levels have Kumagai and Oba's correction (Phys. Rev. B 89, 195205), and count from that method's own band edges. The ions beyond the cell are added, as a second vibration that a point charge displaces, to the relaxation energies, Huang–Rhys factors, light, barriers and cross-sections. Cross-sections follow Alkauskas, Yan and Van de Walle (Phys. Rev. B 90, 075202), on each method's anharmonic curves. All take HSE06's electron–phonon coupling with the bands within 26 meV of the edge, uncorrected for the cell's charge, and a point charge's Sommerfeld factor at HSE06's harmonic mean mass. That analysis is by our own code. There is no spin–orbit coupling, dispersion term, vibrational entropy or narrowing of the gap by vibrations.", "lab_check": {"result": "This kind missed most of the marks that were set before it was compared with measurements. Only its levels passed. The figures are HSE06's, mostly for Si, Ge and GaN, and no gate oxide or silicon nitride was checked.", "levels": "Passed in HSE06 and DD-r²SCAN, and missed in the other two. 55 of 57 were found, and missed by 0.13 eV on average (10% of the gap), and by up to 0.67. DD-r²SCAN's missed by 0.13, HISS's by 0.18 and r²SCAN's by 0.28. Differences within a host missed by 0.14 eV, which is 90% of their mean size, though those over 0.2 eV had the right sign in 93% of pairs. The only three in oxides (Ga₂O₃ and ZnO) were all about 0.4 eV too shallow (34 to 71% of their depth). HSE06's gaps of GaN and AlN are 8% too narrow, and the other hybrids' 5 to 16% too wide. Oxides' gaps may be further off.", "relaxation_energies": "Missed. 20 were too large by 0.17 eV on average (53% of the measured mean), as an offset and not a factor, and the other hybrids' were larger still. In GaN about 0.07 eV of that comes from how the measured ones are defined. Changes within a host were good to 28%, and those over 0.1 eV had the right sign in 96% of pairs. Ten phonon energies were 37% too low, largely as they leave out the ions beyond the cell.", "light": "Missed. All 16 energies were too low, by 0.45 eV on average (17%; DD-r²SCAN's missed by 12% and HISS's by 11%) and by up to 1.3 in ZnO, though changes over 0.2 eV within a host all had the right sign. Ten widths in GaN were within 11% on average, but their order was unreliable.", "cross_sections": "Missed badly. 30 of 44 got a value. The 16 that release under three times their relaxation energy were off by a median factor of 10, and by up to 10⁵. The other 14 were off by a median factor of about 6,000, and by up to 10¹⁰ or more, nearly all too low, as were all 7 at attractive centres.", "barriers": "Missed. The cross-sections' own had a value for only 11, which missed by 0.02 eV on average, or as much as their size. Of the 16 classical barriers on the curves, 8 were under 0.1 eV, and the rest were 0.12 to 2.3 eV. So a high barrier or a small cross-section here doesn't show that the real capture is slow."}, "known_error": "A random sample, of 69 levels of 25 defects, was repeated in HSE06 in a cell about twice as large, at one k-point. In gaps over 2 eV the levels moved by 0.3% of the gap on average, the relaxation energies by 1.5% of their mean and the barriers by 5% of theirs. In narrower gaps those were 1.3%, 7% and 27%, the last mostly in a few cases. Cross-sections typically moved under twofold, but at worst by over 10⁵ (in Ge). By the later, fuller set of those repeats, about one in nine distances between the minima, and one in seven Huang–Rhys factors, moved by 10% or more. Searching 26 crossings in all coordinates changed their barriers by about 20% of their mean, and lowered 5 by over 0.1 eV. In a small cell, VASP's HSE06 repeated 172 sums of the two relaxation energies to 0.3% of their mean in the wider gaps, and to 0.5% in the narrower. In one more it ended in another electronic state, and was 55% higher. A barrier that rests on an extended curve is rough. Searching 47 defects again, with three times the random moves, found a state that was over 0.1 eV lower at 5 of their 154 stable charges (3%), all in oxides.", "definitions": "Q is the mass-weighted distance along the straight line from the higher charge's minimum (x = 0) to the lower's (x = 1). A charge's relaxation energy is its energy at the other's structure above its own minimum. Its phonon energy is from the cell's curvature along Q about that minimum, and its Huang–Rhys factor counts the phonons in its relaxation. A barrier on the curves is the least classical energy at which the two states meet, with the carrier at its band's edge. Tunnelling or a crossing off the line can make a real activation energy far lower, and a repulsive centre's field adds to it. Marcus's is (released − λ)²/4λ, for the mean relaxation energy λ, where the two are within twofold. A capture is inverted if it releases more than the final charge's relaxation energy. Light's energies are vertical ones, between the level and that band's edge. They're given where they lie in the gap and both charges keep the carrier on the defect, and don't show that it glows. A width is at half height, for a Gaussian. It takes one vibration along the line for all those in the cell, and so is narrower than they would give wherever soft and stiff ones both take part. A cross-section is for direct capture by many phonons alone, into one final structure, and is the coefficient over √(3kT/m), with the density-of-states mass. It leaves out capture through excited or hydrogen-like states, other vibrations, Auger capture and light, so a real one can be far larger. The carrier is taken to be in its band, though many oxides trap holes by themselves. A host's atom between the sites, with an empty site beside it, has sometimes just swung aside by about 1 Å, with its bonds whole. A small v is a vacancy.", "notes_with_values_in_HSE06_unless_they_name_another_method": ["Some of these results are doubtful; see the notes after them."], "band_gap_eV": {"HSE06": 8.11, "DD-r²SCAN": 10.15, "HISS": 9.45, "r²SCAN": 7.15}, "level_above_valence_band_eV": {"HSE06": 8.01, "DD-r²SCAN": 9.26, "HISS": 8.95, "r²SCAN": 7.05}, "distance_between_the_minima_u½Å": {"HSE06": 3.27, "DD-r²SCAN": 4.18, "HISS": 4.12, "r²SCAN": 3.04}, "longest_move_of_an_atom_Å": {"HSE06": 0.5, "DD-r²SCAN": 0.55, "HISS": 0.55, "r²SCAN": 0.46}, "part_of_each_relaxation_energy_from_ions_beyond_the_cell_eV": 0.39, "states": [{"charge": 0, "net_spin_μB": 0, "structure_in_HSE06": "One Ni lies between the sites, with 4 O at 1.83 to 2.23 Å and 3 Al at 2.15 to 2.27 Å.", "relaxation_energy_eV": {"HSE06": 1.64, "DD-r²SCAN": 1.99, "HISS": 2.0, "r²SCAN": 1.61}, "phonon_energy_meV": {"HSE06": 33, "DD-r²SCAN": 31, "HISS": 32, "r²SCAN": 34}, "Huang_Rhys_factor": {"HSE06": 41.0, "DD-r²SCAN": 55.0, "HISS": 55.0, "r²SCAN": 39.0}}, {"charge": -1, "net_spin_μB": 1, "structure_in_HSE06": "One Ni lies between the sites, with 4 O at 1.97 to 2.32 Å and 4 Al at 2.18 to 2.28 Å. Of the host's other atoms, these have drawn apart: O–Al from 1.97 to 2.62 Å.", "relaxation_is_a_rough_one_from_an_extended_curve_in": "HSE06, DD-r²SCAN, HISS and r²SCAN", "relaxation_energy_eV": {"HSE06": 1.51, "DD-r²SCAN": 1.81, "HISS": 1.77, "r²SCAN": 1.63}, "phonon_energy_meV": {"HSE06": 35, "DD-r²SCAN": 34, "HISS": 34, "r²SCAN": 37}, "Huang_Rhys_factor": {"HSE06": 35.0, "DD-r²SCAN": 46.0, "HISS": 44.0, "r²SCAN": 37.0}}], "electron_capture": {"reaction": "Ni_i(0) + e⁻ → Ni_i(-1)", "centre": "neutral", "energy_released_eV": {"HSE06": 0.1, "DD-r²SCAN": 0.88, "HISS": 0.49, "r²SCAN": 0.1}, "barrier_rests_on_an_extended_curve_in": "HSE06, DD-r²SCAN, HISS and r²SCAN", "Marcus's_barrier_eV": {"HSE06": 0.34, "DD-r²SCAN": 0.14, "HISS": 0.26, "r²SCAN": 0.35}, "absorbed_light_that_frees_the_carrier_eV": {"HSE06": 1.75, "DD-r²SCAN": 2.87, "HISS": 2.5, "r²SCAN": 1.71}, "direct_multiphonon_cross_section_at_300_K_cm²": {"HSE06": 1.9e-18, "DD-r²SCAN": 6.8e-15, "HISS": 2.7e-17, "r²SCAN": 1e-18}, "its_range_among_the_hybrids_in_decades": 3.6, "in_HSE06": {"coupling_eV_per_u½Å": 0.27, "coupling_taken_at": "Ni_i(-1)", "Sommerfeld_factor_at_300_K": 1.0, "coefficient_at_300_K_cm³_per_s": 3.6e-11, "cross_section_cm²": {"150 K": 1.1e-21, "450 K": 4.5e-17}, "its_activation_energy_near_300_K_eV": 0.23}}, "hole_capture": {"reaction": "Ni_i(-1) + h⁺ → Ni_i(0)", "centre": "attractive", "energy_released_eV": {"HSE06": 8.01, "DD-r²SCAN": 9.26, "HISS": 8.95, "r²SCAN": 7.05}, "barrier_on_the_curves_eV": {"HSE06": "over 2.5", "DD-r²SCAN": "over 2.5", "HISS": "over 2.5", "r²SCAN": "over 2.5"}, "Marcus's_barrier_eV": {"HSE06": "over 2.5", "DD-r²SCAN": "over 2.5", "HISS": "over 2.5", "r²SCAN": "over 2.5"}, "emitted_light_eV": {"HSE06": 6.37, "DD-r²SCAN": 7.27, "HISS": 6.95, "r²SCAN": 5.44}, "its_width_at_0_K_eV": {"HSE06": 0.67, "DD-r²SCAN": 0.68, "HISS": 0.69, "r²SCAN": 0.68}, "doubts_on_the_cross_section": "In HSE06 the capture releases over three times its relaxation energy, where one vibration gives far too little, and other routes usually take over. An attractive centre often captures much faster through its hydrogen-like states.", "direct_multiphonon_cross_section_at_300_K_cm²": {"HSE06": "under 1e-24", "DD-r²SCAN": "under 1e-24", "HISS": "under 1e-24", "r²SCAN": "under 1e-24"}, "in_HSE06": {"coupling_eV_per_u½Å": 0.0045, "coupling_taken_at": "Ni_i(-1)", "Sommerfeld_factor_at_300_K": 15.0}}, "agreement_between_methods": {"the_level_lies": {"in the gap's upper half": "HSE06, DD-r²SCAN, HISS and r²SCAN"}, "the_lower_barrier_on_the_curves_is": {"the electron's": "HSE06, DD-r²SCAN, HISS and r²SCAN"}, "the_electron's_capture_is": {"not inverted": "HSE06, DD-r²SCAN, HISS and r²SCAN"}, "the_hole's_capture_is": {"inverted": "HSE06, DD-r²SCAN, HISS and r²SCAN"}, "range_of_λ_among_the_hybrids_as_percent_of_its_mean": 18}, "atoms_in_HSE06": {"orbital_that_takes_the_carrier": "By Löwdin's projections at x = 0.6 and one k-point, which can make like atoms differ, it has 19% on Ni1 (mostly s), 10% on Al4 (mostly p), 10% on O1 (mostly p), 6% on O4 (mostly s), 6% on O2 (mostly p) and 5% on Al2 (mostly p), and 8% on the half of the atoms that is furthest from the defect.", "bonds_and_near_distances_that_change_most_Å_from_0_to_-1": ["O1–Al4 2.078 → 2.615", "Al4–Ni1 2.487 → 2.278", "O1–Ni1 1.827 → 1.982", "Al1–O1 1.994 → 1.853", "O2–Ni1 1.834 → 1.972", "O4–Al5 1.915 → 1.805"], "columns": "atom | place at x = 0, in Å from the defect's middle | move to x = 1, in Å | moments at x = 0 and 1, in μB | Bader charges likewise", "nearest_atoms": ["Ni1 | 0.00 0.00 0.00 | 0.23 -0.06 0.06 | 0.00 0.22 | -0.15 -0.68", "O1 | 1.01 0.68 1.36 | -0.27 0.22 0.35 | 0.00 0.13 | -1.64 -1.63", "O2 | -1.00 0.64 -1.39 | 0.03 0.06 0.09 | 0.00 0.07 | -1.61 -1.64", "Al1 | 0.00 2.11 0.40 | 0.02 -0.04 0.06 | 0.00 0.03 | 2.54 2.53", "Al2 | -0.03 -0.86 -2.05 | 0.02 0.01 0.06 | 0.00 0.05 | 2.57 2.54", "O3 | -1.72 -0.72 1.21 | 0.02 0.03 -0.04 | 0.00 0.00 | -1.70 -1.71", "O4 | 1.72 -0.93 -1.06 | 0.10 -0.08 -0.12 | 0.00 0.09 | -1.70 -1.72", "Al3 | 0.00 -0.83 2.12 | 0.00 0.03 0.01 | 0.00 0.03 | 2.57 2.55", "Al4 | 2.40 0.62 -0.18 | -0.03 -0.01 -0.13 | 0.00 0.11 | 2.58 2.48", "Al5 | 2.40 -2.17 -2.35 | 0.01 -0.03 -0.05 | 0.00 0.01 | 2.59 2.58"]}, "curves_in_HSE06": {"columns": "x | Q in u½Å | the cell's energy in eV above its own minimum, of Ni_i(0) | of Ni_i(-1). Brackets mark a point that the curve leaves out, as one charge's electrons are changing their state there or before it, and a dash one that wasn't obtained.", "points": ["-0.99 | -3.25 | 2.663 | (3.164)", "-0.80 | -2.60 | 1.460 | (1.975)", "-0.58 | -1.90 | 0.663 | (1.186)", "-0.33 | -1.09 | 0.186 | (0.705)", "0.00 | 0.00 | 0.000 | (0.469)", "0.20 | 0.65 | 0.052 | (0.423)", "0.40 | 1.31 | 0.199 | (0.345)", "0.60 | 1.96 | 0.440 | 0.201", "0.80 | 2.62 | 0.785 | 0.059", "1.00 | 3.27 | 1.248 | 0.000", "1.32 | 4.31 | 2.264 | 0.179", "1.58 | 5.15 | 3.374 | 0.612", "1.86 | 6.08 | 4.897 | 1.404", "2.16 | 7.06 | 6.837 | 2.602"]}, "host_crystal": {"primitive_cell_Å": ["-4.7596 0.0000 0.0000", "2.3798 -4.1219 0.0000", "-2.3798 1.3740 4.3321"], "supercell_matrix": [[-2, -3, -1], [0, 2, -1], [3, 0, -1]], "nearest_image_Å": 12.7, "means_over_directions_in_r²SCAN": {"optical_permittivity": 3.1, "static_permittivity": 10.1, "mean_longitudinal_optical_phonon_meV": 108}, "masses_of_one_band_and_valley_in_HSE06": {"electron": {"density_of_states": 0.38, "harmonic_mean": 0.38}, "hole": {"density_of_states": 2.1, "harmonic_mean": 0.9}}}, "notes_on_the_results": {"notes_with_values_in_HSE06_unless_they_name_another_method": ["Ni_i(-1) is never the lowest charge (a negative U), by at least 0.61 eV: 0 and -2 are equal at 7.40 eV from the valence band's edge."]}, "run_times": ["HSE06 relaxation and search for lower electronic states in our DFT code, 3 runs (191 atoms): 20 to 29 s each on one H100.", "HSE06 in our DFT code: both charges' relaxations, the points of both curves, and the searches for lower electronic states (191 atoms): 215 s on one H100.", "HSE06 relaxation of the perfect supercell, and band edges in the primitive cell, in our DFT code (190 atoms): 22 s on one H200.", "HSE06 electron–phonon couplings with the band edges in our DFT code (191 atoms): 81 s on one H100.", "DD-r²SCAN in our DFT code: both charges' relaxations, the points of both curves, and the searches for lower electronic states (191 atoms): 305 s on one H100.", "DD-r²SCAN relaxation of the perfect supercell, and band edges in the primitive cell, in our DFT code (190 atoms): 14 s on one H200.", "HISS in our DFT code: both charges' relaxations, the points of both curves, and the searches for lower electronic states (191 atoms): 266 s on one H100.", "HISS relaxation of the perfect supercell, and band edges in the primitive cell, in our DFT code (190 atoms): 28 s on one H200.", "r²SCAN in our DFT code: both charges' relaxations, the points of both curves, and the searches for lower electronic states (191 atoms): 727 s on 32 vCPUs (AMD EPYC 9755).", "r²SCAN relaxation of the perfect supercell, and band edges in the primitive cell, in our DFT code (190 atoms): 12 s on 32 vCPUs (AMD EPYC)."]}